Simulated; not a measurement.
{"formula": "Ga2ZrF6", "space_group": "C2/m", "property": "refractive index and optical absorption", "method": {"name": "r²SCAN+rVV10 by independent particles, moved to HSE06's gap, without excitons, local fields, phonons or spin–orbit coupling", "program": "dft", "known_error": "In our tests on 54 crystals with direct gaps over 1.2 eV, it missed the refractive index measured below the gap by 3% on average, while Abbe numbers were about a quarter too high, and absorption near the edge was often only half the measured."}, "notes": ["Local fields would lower the index and the absorption most for light polarised perpendicular to its layers. In our tests on four layered semiconductors, that index less the one within the layers was 0.2 to 0.6 too high, so a large birefringence may be half the real one, and a small one many times too small or of the wrong sign.", "The onsets share the error of HSE06's gap. In our tests on 31 oxides and halides of Zn, Cd, Ga, In, Ge, Sn or Sb, HSE06's gap was nearly always narrower than the measured one, by 0.55 eV on average.", "The remaining notes are on the crystal's structure and ground state.", "The gap of a halide in r²SCAN+rVV10 is typically 25 to 35% too narrow, by our tests."], "values": {"refractive_index_at_long_wavelengths": 1.85, "electronic_permittivity": 3.42, "refractive_index_at_589_nm": 1.96, "refractive_index_at_589_nm_by_polarisation": {"along c": 1.72, "along b": 1.91, "along a": 2.21}, "birefringence_at_long_wavelengths": 0.336, "birefringence_at_589_nm": 0.494, "abbe_number": 8.9, "onset_of_direct_absorption_at_1_per_μm_eV": 3.09, "onset_above_band_gap_eV": 0.36, "onset_of_direct_absorption_at_10_per_μm_eV": 3.47, "direct_absorption_at_589_nm_per_μm": 0, "efficiency_of_an_ideal_solar_cell_0.5_μm_thick_by_direct_absorption_percent": 3.0}, "structure": {"cell": {"a": 9.456, "b": 5.629, "c": 5.795, "beta": 89.65}, "sites": [["Ga", "4i", 0.342, 0, 0.4289], ["Zr", "2a", 0, 0, 0], ["F", "4i", 0.135, 0, 0.2667], ["F", "8j", 0.1139, 0.2543, 0.8385]], "relaxed_in": "r²SCAN+rVV10", "starting_structure": "a calculated one from the Alexandria database"}, "ground_state": {"method": "r²SCAN+rVV10", "program": "dft", "energy_above_hull_meV_per_atom": 177, "magnetic_order": "none"}, "notes_on_the_results": {"notes": ["Every transition is moved up by 0.52 eV, which makes the least direct gap 3.09 eV, as in HSE06. The band gap in HSE06 is 2.73 eV, and without phonons nothing is absorbed between the two.", "The transition across r²SCAN+rVV10's least direct gap, at Γ, is allowed: its Kane energy 2|p|²/m is 2.72 eV, as a mean over polarisations.", "Some polarisation reaches 1 per μm at 3.09 eV, and at 3.85 eV all of them do, a spread of 0.76 eV. The first polarisation lies along a and the last along c, 89° apart.", "Up to 10 eV, the mean ε₂, smoothed, has peaks of 5.3 at 4.2 eV, 3.0 at 7.7 eV and 3.6 at 8.7 eV.", "Sunlight (AM1.5G) offers 3.8 mA/cm² above the band gap of 2.73 eV, of which a film 500 nm thick on a mirror, with no reflection at its front, absorbs 1.4 by direct transitions. With only the radiative loss of a perfect absorber with that gap, a film's efficiency would be 3.0%. With so indirect a gap a real film also absorbs with a phonon's help, as silicon does, and could be far more efficient."]}, "run_times": {"this_property": ["HSE06 single point with band energies (9 atoms, 4×4×4 k-mesh, bands at 2 k-points): 18 s on 16 vCPUs (AMD EPYC).", "r²SCAN+rVV10 single point with independent-particle optics, 2 runs (9 atoms, 5×5×5 k-mesh): 19 s (1 k-point for the optics, 21 empty bands) and 4.0 min (37 empty bands) on 4 vCPUs (AMD EPYC).", "Together these used 22 vCPU-minutes."]}}